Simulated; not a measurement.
{"material": "amorphous SiO₂/largely crystalline HfO₂ with an oxide layer of Ti, at 10.9×10¹⁴ cations/cm²", "family": "thinner and thicker dipole layers between amorphous silica and largely crystalline hafnia", "design": {"dopant": "Ti", "codopant": null, "share": 50, "cations": 12}, "added_cations_1e14_per_cm2": {"Ti": 10.88}, "method": "Learned potentials made this structure. NEP89 quenched the two films, and PET-MAD relaxed them, and then, with every mass set to 25 u, melted the middle of the stack at 5000 K, held it at 3200 K for 4.5 ps, cooled it to 1400 K in 9 ps and then to 100 K, and relaxed it. r²SCAN at 500 eV (PAW, Γ point, dipole correction) then relaxed it for up to 12 steps, towards 0.12 eV/Å. Atoms tagged 0 stayed where the potentials put them, and those tagged 2 moved as one body. The undoped stacks' and crystalline oxides' values were calculated beforehand in the DFT code, with the same PAW files. A threshold shift is the vacuum step of a blank, which is the same stack with a layer of HfO₂, less this stack's. The blank's layer has as many cations as this one. What HSE06 adds to the blank is taken from a blank with eight. No cell was tested for whether bonds still join the silica to the hafnia.", "check_against_measurements": "At this dose the method failed its check. With La, Al and Y, mean shifts from the blank were 0.37 V off, where predicting no shift gives 0.29, though the three came out in the measured order. From the stack with no layer, which wasn't the check's zero, they were 0.20 V off. The measured values were interpolated or scaled from other doses, and the other elements and quantities are unchecked at this one. Measured with Ti alone, in other stacks: about +0.25 V for 1 nm of its oxide (Maeng et al., Applied Physics Letters 96, 082905, 2010).", "limits": "There is no silicon channel, gate metal or fixed charge, and the layer was put at the interface by hand. The potentials have no explicit long-range electrostatics. PET-MAD's energies favour large dipoles more than r²SCAN's do, so it probably exaggerates differences between layers. The slab's free faces can set its gap. The melt's height is fixed by an assumed volume for each oxide, which the added thickness mostly repeats.", "note": "This is one small glass. Its step scatters from glass to glass by 0.6 to 1.2 V, depending on the layer, so only the mean of many is a prediction. A state's shares are as the DFT code divides it among the atoms, and another division would give other shares.", "zero_of_the_shifts": "The blank only adds HfO₂ to HfO₂, which should shift nothing, yet its vacuum step lies 0.41 ± 0.05 V from that of the stack with no layer, for an unknown cause. So the zero of these shifts is unsure by about that much, and those from the blank were mostly more negative than the measured ones. This layer's mean shift is negative from the blank and positive from the stack with no layer, so the calculation doesn't show which way it moves a threshold.", "threshold_shift_of_all_cells_V": {"mean": -0.198, "standard_error": 0.073, "cells": 126, "mean_from_the_stack_with_no_layer": 0.211}, "r2SCAN": {"vacuum_step_hafnia_less_silica_eV": -0.858, "slab_gap_eV": 2.99, "highest_filled_state_shares": {"O": 0.95, "Si": 0.0, "Hf": 0.05, "Ti": 0.01}, "lowest_empty_state_shares": {"O": 0.19, "Si": 0.0, "Hf": 0.02, "Ti": 0.78}, "threshold_shift_V": -0.936, "largest_force_left_eV_per_angstrom": 0.064, "dopants": {"Ti": {"effective_coordination_number": 4.24, "oxygen_bond_angstrom": 1.876, "share_of_its_oxygens_on_Si": 0.38, "share_of_its_oxygens_on_Hf": 0.41}}, "Si_O_Si_bridges": 40, "oxygens_on_one_Si": 16, "O_O_bonds": 0}, "structure_from_the_learned_potentials": {"cell_angstrom": [10.5, 10.5, 31.0], "elements": "O O O O O O O O O O Si O O Si O Si O Si Si Si O O Si O Si Si O O O O O O O O O Si Si Si Si O O O O Si Si Si Si O O O O O O Si O Si Si Si O Si Si O O O Si O O O O O O O O O Hf O O Hf O O O O Hf Hf O Hf Hf O O O O O O O Hf Hf Hf O O O Hf O O O O Hf O O O O O Hf Hf O O O O Hf O O O Hf Hf O O Hf Hf O O O Hf O Hf O O Hf Hf O Hf O Hf O O O O O O Ti O O O O O O O O O O Ti Ti O O Ti Ti O Ti O Ti Ti Ti O O O O O O Ti O Ti Ti", "tags": "111111010110011001101100110001111110100000001100101011010100010101000000212212122222111121121111122112211112221212222211212122112222211111212211111111111111111111111111111111111111", "positions_angstrom": [[1.68, 5.525, 13.132], [4.577, 9.413, 12.969], [8.264, 0.811, 15.897], [0.459, 0.972, 10.953], [10.155, 3.829, 10.894], [10.333, 4.32, 14.69], [4.453, 9.65, 7.207], [1.966, 3.3, 17.367], [8.537, 1.467, 6.758], [9.395, 6.513, 11.32], [3.2, 5.615, 12.491], [7.376, 3.233, 5.445], [0.946, 4.693, 7.447], [3.143, 2.687, 13.019], [5.775, 0.108, 11.022], [6.876, 3.673, 9.369], [5.668, 2.308, 6.97], [5.305, 0.3, 12.56], [0.801, 2.606, 10.793], [7.638, 4.477, 6.486], [7.661, 4.609, 10.446], [6.968, 2.117, 9.851], [7.037, 1.801, 6.23], [3.736, 7.984, 9.266], [9.577, 1.468, 16.735], [10.179, 10.275, 10.053], [4.227, 7.091, 6.859], [0.634, 2.072, 7.038], [2.06, 8.692, 7.34], [6.701, 7.245, 18.112], [3.921, 4.182, 13.007], [3.615, 5.829, 10.879], [0.507, 8.348, 12.448], [1.592, 5.792, 15.905], [9.141, 9.456, 10.997], [10.15, 5.696, 7.471], [8.119, 7.19, 17.34], [1.544, 3.213, 7.776], [5.978, 0.838, 9.617], [6.539, 0.26, 5.853], [0.088, 8.867, 9.173], [5.784, 6.479, 8.836], [7.687, 3.846, 7.984], [4.573, 2.698, 8.096], [5.044, 7.866, 12.853], [4.666, 6.888, 10.052], [0.469, 8.68, 7.591], [9.09, 5.178, 6.346], [5.482, 7.545, 11.297], [5.279, 3.87, 9.011], [2.019, 8.417, 14.91], [10.352, 9.984, 6.815], [1.902, 2.793, 12.0], [9.53, 8.075, 11.836], [9.738, 0.863, 8.945], [0.729, 5.637, 14.494], [5.798, 6.813, 7.228], [9.225, 5.142, 10.445], [4.536, 1.378, 9.052], [9.944, 0.983, 7.345], [3.575, 8.362, 7.677], [10.278, 5.226, 18.578], [6.461, 5.6, 6.399], [9.912, 10.337, 13.874], [6.073, 9.755, 7.07], [6.606, 0.499, 13.507], [9.519, 5.755, 8.964], [6.605, 8.215, 6.918], [3.15, 3.108, 7.435], [6.627, 10.364, 8.486], [1.504, 2.949, 9.364], [10.481, 7.232, 7.074], [4.639, 1.373, 23.737], [2.895, 7.968, 21.687], [1.137, 8.094, 25.127], [1.134, 9.348, 23.544], [4.728, 10.425, 19.728], [6.386, 5.51, 24.027], [6.232, 0.054, 21.877], [1.139, 6.622, 23.739], [6.385, 4.135, 25.497], [8.133, 9.35, 23.544], [9.887, 5.511, 24.027], [4.639, 2.842, 25.129], [2.818, 6.173, 18.072], [1.215, 3.665, 21.465], [9.844, 1.175, 20.243], [9.856, 2.718, 21.679], [8.136, 6.625, 23.737], [8.333, 2.744, 19.673], [2.968, 2.7, 21.717], [1.14, 4.097, 23.547], [7.988, 7.974, 15.927], [6.409, 5.142, 21.977], [2.927, 6.463, 20.277], [1.017, 8.93, 21.416], [3.0, 1.33, 20.161], [2.889, 1.695, 25.554], [2.886, 4.136, 25.505], [9.943, 10.442, 21.917], [8.117, 3.989, 21.431], [9.882, 1.696, 25.554], [2.889, 6.946, 25.555], [6.516, 2.723, 21.555], [9.03, 3.027, 16.862], [4.013, 9.456, 17.983], [1.148, 2.123, 19.989], [6.386, 9.386, 25.502], [8.137, 1.378, 23.728], [4.637, 6.625, 23.735], [2.818, 10.479, 21.683], [9.884, 0.26, 24.028], [4.757, 3.972, 21.41], [6.386, 6.944, 25.554], [9.887, 6.946, 25.553], [4.643, 9.349, 23.542], [4.634, 4.098, 23.546], [2.886, 0.26, 24.027], [4.205, 7.968, 19.462], [4.643, 2.478, 19.908], [1.136, 1.373, 23.744], [4.646, 9.056, 21.352], [4.638, 8.094, 25.127], [9.511, 7.925, 21.256], [2.887, 9.387, 25.496], [8.137, 2.844, 25.123], [6.409, 1.351, 20.102], [2.819, 0.709, 17.959], [8.137, 4.102, 23.541], [6.391, 1.693, 25.551], [8.136, 8.095, 25.128], [9.885, 4.138, 25.498], [6.389, 0.258, 24.026], [2.954, 5.248, 21.945], [9.772, 0.618, 18.109], [5.136, 6.037, 18.018], [7.906, 9.151, 21.503], [8.051, 0.038, 20.07], [1.137, 2.846, 25.131], [6.335, 8.027, 21.332], [2.888, 5.508, 24.031], [9.882, 9.387, 25.499], [1.038, 7.25, 20.079], [1.857, 4.658, 19.806], [4.625, 5.327, 19.866], [10.192, 6.91, 14.496], [6.148, 7.47, 13.934], [8.201, 4.282, 18.275], [9.309, 7.848, 18.328], [10.059, 5.29, 21.71], [2.89, 2.581, 14.626], [8.426, 5.636, 16.912], [7.839, 5.257, 14.151], [2.007, 8.683, 17.629], [6.659, 1.541, 18.096], [8.443, 8.204, 13.032], [8.721, 2.47, 13.765], [10.38, 9.202, 16.23], [2.354, 1.856, 16.499], [7.862, 7.099, 14.342], [3.805, 6.895, 13.241], [6.481, 4.429, 18.152], [0.098, 9.237, 17.923], [4.763, 3.591, 15.32], [4.284, 7.752, 16.735], [2.562, 7.419, 16.38], [0.577, 1.436, 16.072], [8.4, 0.728, 14.015], [8.583, 3.854, 14.949], [1.442, 4.92, 17.995], [0.742, 9.978, 19.758], [4.241, 1.546, 12.642], [8.218, 5.41, 19.903], [4.431, 2.243, 16.506], [6.481, 3.009, 15.289], [5.291, 10.239, 16.673], [9.83, 6.392, 20.19], [4.673, 5.073, 16.233], [0.344, 8.712, 14.294], [6.165, 1.299, 16.49]]}, "structure_after_r2SCAN": {"cell_angstrom": [10.5, 10.5, 31.0], "elements": "O O O O O O O O O O Si O O Si O Si O Si Si Si O O Si O Si Si O O O O O O O O O Si Si Si Si O O O O Si Si Si Si O O O O O O Si O Si Si Si O Si Si O O O Si O O O O O O O O O Hf O O Hf O O O O Hf Hf O Hf Hf O O O O O O O Hf Hf Hf O O O Hf O O O O Hf O O O O O Hf Hf O O O O Hf O O O Hf Hf O O Hf Hf O O O Hf O Hf O O Hf Hf O Hf O Hf O O O O O O Ti O O O O O O O O O O Ti Ti O O Ti Ti O Ti O Ti Ti Ti O O O O O O Ti O Ti Ti", "tags": "111111010110011001101100110001111110100000001100101011010100010101000000212212122222111121121111122112211112221212222211212122112222211111212211111111111111111111111111111111111111", "positions_angstrom": [[1.865, 5.454, 12.838], [4.773, 9.243, 13.004], [8.604, 0.79, 15.363], [0.453, 0.966, 10.93], [10.159, 3.852, 10.878], [10.517, 4.11, 14.209], [4.453, 9.65, 7.207], [2.325, 3.244, 17.124], [8.537, 1.467, 6.758], [9.23, 6.544, 11.298], [3.405, 5.514, 12.34], [7.376, 3.233, 5.445], [0.946, 4.693, 7.447], [3.242, 2.607, 12.832], [5.836, 0.058, 11.005], [6.876, 3.673, 9.369], [5.668, 2.308, 6.97], [5.406, 0.171, 12.567], [0.782, 2.602, 10.773], [7.638, 4.477, 6.486], [7.645, 4.6, 10.447], [6.966, 2.116, 9.845], [7.037, 1.801, 6.23], [3.736, 7.984, 9.266], [9.838, 1.467, 16.262], [10.177, 10.275, 10.044], [4.227, 7.091, 6.859], [0.634, 2.072, 7.038], [2.06, 8.692, 7.34], [6.852, 7.318, 17.8], [4.128, 4.04, 12.722], [3.725, 5.808, 10.759], [0.61, 8.291, 12.049], [1.759, 5.647, 15.52], [9.06, 9.511, 10.959], [10.15, 5.696, 7.471], [8.256, 7.357, 17.018], [1.544, 3.213, 7.776], [5.978, 0.838, 9.617], [6.539, 0.26, 5.853], [0.088, 8.867, 9.173], [5.784, 6.479, 8.836], [7.687, 3.846, 7.984], [4.573, 2.698, 8.096], [5.29, 7.716, 12.824], [4.714, 6.915, 10.016], [0.469, 8.68, 7.591], [9.09, 5.178, 6.346], [5.592, 7.53, 11.223], [5.279, 3.87, 9.011], [2.185, 8.28, 14.458], [10.352, 9.984, 6.815], [1.965, 2.736, 11.889], [9.541, 8.092, 11.726], [9.738, 0.863, 8.945], [0.852, 5.468, 14.146], [5.798, 6.813, 7.228], [9.196, 5.147, 10.44], [4.536, 1.378, 9.052], [9.944, 0.983, 7.345], [3.575, 8.362, 7.677], [10.418, 5.249, 17.882], [6.461, 5.6, 6.399], [10.382, 10.408, 13.526], [6.073, 9.755, 7.07], [6.686, 0.449, 13.514], [9.519, 5.755, 8.964], [6.605, 8.215, 6.918], [3.15, 3.108, 7.435], [6.627, 10.364, 8.486], [1.504, 2.949, 9.364], [10.481, 7.232, 7.074], [4.866, 1.338, 23.214], [3.123, 7.926, 21.2], [1.364, 8.059, 24.603], [1.361, 9.313, 23.02], [4.966, 10.347, 19.231], [6.613, 5.474, 23.503], [6.463, 0.014, 21.352], [1.366, 6.587, 23.216], [6.612, 4.1, 24.973], [8.36, 9.315, 23.02], [10.113, 5.476, 23.503], [4.866, 2.807, 24.605], [3.019, 6.117, 17.609], [1.429, 3.633, 20.97], [10.064, 1.198, 19.733], [10.051, 2.703, 21.179], [8.363, 6.59, 23.213], [8.684, 2.845, 19.052], [3.193, 2.664, 21.184], [1.367, 4.061, 23.023], [8.13, 8.226, 15.661], [6.63, 5.089, 21.436], [3.112, 6.425, 19.794], [1.28, 8.941, 20.914], [3.191, 1.274, 19.654], [3.115, 1.66, 25.031], [3.113, 4.101, 24.982], [10.172, 10.428, 21.391], [8.344, 3.999, 20.88], [10.109, 1.661, 25.03], [3.116, 6.911, 25.031], [6.786, 2.684, 20.896], [9.254, 3.019, 16.327], [4.259, 9.357, 17.498], [1.367, 2.127, 19.493], [6.613, 9.351, 24.978], [8.364, 1.343, 23.205], [4.864, 6.59, 23.212], [3.037, 10.437, 21.187], [10.111, 0.225, 23.504], [4.985, 3.893, 20.883], [6.612, 6.908, 25.03], [10.114, 6.911, 25.029], [4.87, 9.314, 23.018], [4.861, 4.062, 23.022], [3.113, 0.225, 23.503], [4.424, 7.884, 18.978], [4.835, 2.41, 19.358], [1.363, 1.338, 23.22], [4.902, 8.988, 20.86], [4.865, 8.059, 24.603], [9.766, 7.901, 20.8], [3.114, 9.352, 24.972], [8.364, 2.809, 24.599], [6.58, 1.267, 19.493], [3.084, 0.612, 17.515], [8.364, 4.067, 23.017], [6.618, 1.658, 25.028], [8.363, 8.059, 24.604], [10.112, 4.102, 24.974], [6.616, 0.222, 23.502], [3.172, 5.194, 21.43], [9.998, 0.6, 17.628], [5.366, 5.996, 17.579], [8.152, 9.153, 20.981], [8.286, 0.058, 19.557], [1.364, 2.811, 24.607], [6.6, 7.998, 20.824], [3.114, 5.473, 23.508], [10.109, 9.352, 24.976], [1.271, 7.325, 19.528], [1.86, 4.752, 19.358], [4.78, 5.228, 19.354], [10.349, 6.762, 14.162], [6.525, 7.265, 13.718], [8.526, 4.31, 17.732], [9.498, 7.914, 17.989], [10.271, 5.286, 21.232], [2.974, 2.7, 14.412], [8.513, 5.896, 16.303], [8.109, 5.11, 13.729], [2.252, 8.628, 17.132], [6.935, 1.443, 17.503], [8.782, 8.395, 13.145], [8.852, 2.208, 13.083], [10.601, 9.133, 15.819], [2.614, 1.837, 16.148], [8.216, 6.951, 14.331], [4.105, 6.665, 13.216], [6.793, 4.487, 17.65], [0.358, 9.223, 17.511], [5.029, 3.516, 14.887], [4.508, 7.644, 16.244], [2.782, 7.312, 15.918], [0.861, 1.452, 15.679], [8.702, 0.478, 13.508], [8.717, 3.595, 14.327], [1.626, 4.884, 17.476], [1.032, 10.021, 19.26], [4.273, 1.372, 12.613], [8.507, 5.451, 19.386], [4.716, 2.055, 15.945], [6.76, 2.969, 14.814], [5.537, 10.096, 16.187], [10.095, 6.407, 19.722], [4.885, 4.952, 15.844], [0.508, 8.663, 13.919], [6.441, 1.112, 15.88]]}, "run_times": ["melt and quench of 2 cells with the learned potential PET-MAD, 64 runs (180 atoms): 2,387 to 5,662 s each on 4 vCPUs (AMD EPYC, Intel Xeon).", "r²SCAN relaxation, 128 runs (180 atoms): 97 to 650 s each on 16 vCPUs (AMD EPYC, Intel Xeon).", "HSE06 single point, 4 runs (180 atoms): 464 to 600 s each on 16 vCPUs (AMD EPYC)."]}